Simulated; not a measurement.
{"formula": "CuMgVO4", "space_group": "Cmcm", "property": "point defect", "of": {"defect": "Zn on Cu's site"}, "method": {"name": "r²SCAN supercell at one k-point, searched from several starting structures in PBEsol, relaxed in VASP, given its energies by single points in our DFT code, corrected for its size, and set against HSE06's band edges", "program": "VASP 6.6.1 for the supercells' structures, with our DFT code for their energies, our DFT code for the band edges and the permittivity, our DFT code for the search for higher spins, and pydefect 0.10.1 for the correction", "known_error": "Twenty donors' levels were 0.15 eV from measured ones on average, but the seven deeper than 0.1 eV were 0.4 off and the worst 1.4; formation energies were 0.5 eV off for Schottky and Frenkel pairs, nearly all in halides, and a like calculation of neutral oxygen vacancies was 0.8 eV off. All those tests but the oxygen vacancies' had VASP's energies for the supercells, and not our DFT code's. For those energies the cells weren't relaxed again in our DFT code, which would usually change the energies only slightly. A capture's relaxation and emission peak are more sensitive to that."}, "notes": ["Charges from +1 to −1 were calculated, in a supercell of 84 atoms whose images lie 9.6 Å apart. There, at one mean-value k-point, away from Γ, VASP relaxed eleven defect structures with PBEsol, and then, with r²SCAN, the best at each charge that the defect held. A relaxation stops, often at its first step in the second functional, once it is predicted to gain under 4 meV more in the first or 8 meV in the second, and that gain is counted. One that runs out of steps may have up to 50 meV left. The size correction (after Kumagai and Oba) uses a static permittivity of 9.6 to 16.5 by axis.", "The remaining notes are on the crystal's structure and ground state.", "r²SCAN binds monovalent Cu in oxides too weakly against divalent Cu and the metal, by about 0.1 eV for each Cu atom in our test against measurement. So it makes Cu₂O unstable against CuO and Cu, though the real one is stable.", "r²SCAN puts Cu's and Ag's filled d levels too high, so such a compound's gap is typically 0.8 to 1.5 eV too narrow, and can close."], "caution": "Some of these results are doubtful; see the notes after them.", "values": {"host_band_gap_eV": 2.64, "stable_charges": [1, 0], "further_charges_may_be_stable": true, "transition_levels": [{"charges": "+1/0", "above_valence_band_eV": 1.67, "below_conduction_band_eV": 0.96}], "formation_energy_with_fermi_level_at_valence_band_top_eV": {"+1": -0.58, "0": 1.09}, "formation_energy_with_fermi_level_in_mid_gap_eV": 0.74, "growth_for_these_energies": {"favours_the_defect": "most", "chemical_potentials_from_elements_at_0_K_eV": {"Zn": -1.8, "Cu": 0.0}, "in_equilibrium_with": ["the phases into which the crystal would decompose, in its place", "solid CuO from the Materials Project", "solid Mg₂V₂O₇ from the Materials Project", "solid Mg₃V₂O₈ from the Materials Project", "solid Zn₂V₂O₇ from the Materials Project"]}, "unpaired_electrons": {"+1": 0, "0": 1}, "capture_of_a_carrier": {"charge_before": 0, "captures": "hole", "zero_phonon_line_eV": 1.67, "relaxation_energy_eV": 0.56, "mean_phonon_energy_meV": 62, "huang_rhys_factor": 9.0, "classical_barrier_to_nonradiative_capture_eV": 0.56, "emission_peak_if_radiative_eV": 1.12, "emission_width_at_300_K_eV": 0.48}}, "structure": {"cell": {"a": 5.7, "b": 8.624, "c": 6.246}, "sites": [["Cu", "4c", 0, 0.3362, 0.25], ["Mg", "4a", 0, 0, 0], ["V", "4c", 0, 0.6436, 0.25], ["O", "8f", 0, 0.2412, 0.5299], ["O", "8g", 0.2479, 0.0231, 0.25]], "relaxed_in": "r²SCAN", "starting_structure": "a calculated one from the Materials Project"}, "ground_state": {"method": "r²SCAN", "program": "our DFT code", "energy_above_hull_meV_per_atom": 19, "magnetic_order": "none"}, "notes_on_the_results": {"notes": ["Aligned by the mean electrostatic potential, HSE06's valence-band top lies 0.94 eV below r²SCAN's, and its conduction-band bottom 0.35 eV above r²SCAN's, whose gap is 1.35 eV with the supercell's settings. Unless it is said below, a deep level stays put while those edges move, so its depth changes by that edge's shift.", "The formation energies and levels are from single points in our DFT code with r²SCAN, at the same k-point, on the structures that VASP relaxed: the perfect cell's and the defect's at charges of +1, 0 and −1. The elements' energies are our DFT code's too, as the chemical potentials are. The structures, the spins, the orbitals that decide which states count and the relaxation that follows a capture are VASP's. So are r²SCAN's own gap and band edges above, and the energy by which the perfect crystal traps a carrier, which therefore compares only roughly with the energies here.", "At a charge of +1, it has 4 O at 1.90 to 2.12 Å, where Cu had 4 O at 1.93 to 2.16 Å. At a charge of 0, with one unpaired electron and 71% of the atoms' spin on one V, it has 4 O at 1.93 to 2.00 Å, where Cu had 4 O at 1.93 to 2.16 Å. At a charge of −1, with two unpaired electrons and 75% of the atoms' spin on three V, it has 4 O at 1.92 to 2.02 Å, where Cu had 4 O at 1.93 to 2.16 Å.", "These energies put the crystal 19 meV per atom above its competing phases of other formulas, which is within the functional's error, so it is taken as level with them, which narrows the chemical potentials' range or fixes them.", "Where a closed shell's last filled and first empty orbitals lay close in energy and were at least partly localised, our DFT code relaxed it in r²SCAN both without spin and as a triplet. For the charge of −1, where they lay 0.06 eV apart, the triplet was then relaxed in VASP too, and there it lies 1.13 eV lower than the closed shell once the spread carriers have moved with the band edges (0.42 eV lower before), and so takes its place. No state with opposed spins and no net moment was sought.", "At a charge of 0 the defect can capture a hole from the valence-band top, which frees 1.67 eV. The atoms then move, by 1.8 amu^½ Å in mass-weighted distance, and give 0.56 eV to phonons, so the emission peaks at 1.12 eV. Of that relaxation, 0.17 eV is the correction for the cell's size, mostly for the ions' polarisation beyond it. The motion and its forces are only those within the cell. By the forces that set off that motion, the phonons' mean energy is 62 meV, and so the Huang–Rhys factor is 9.0. That makes the band 0.44 eV wide at half its height in the cold, and 0.48 eV at 300 K. The two states' parabolas cross 0.56 eV up, which is the classical barrier to capture without light. Any error in HSE06's gap passes into these energies. Stiff modes rule the phonons' mean energy, so the Huang–Rhys factor is a lower bound. The hole is taken from its band's edge, though by this method it first traps itself in this crystal, by 0.19 eV, which would lower the zero-phonon line by as much. In our tests in GaN, this method's emission peaks were 0.15 to 0.9 eV too low.", "At a charge of −1 the extra electrons spread widely from each of the search's usual starting structures that settled in PBEsol, whose conduction band lies too low. A DX centre isn't ruled out.", "At a charge of −1, but for the move of the conduction-band bottom to HSE06's, electrons are bound hardly more deeply than in the perfect crystal, if at all, and may lie on the host. So that charge isn't counted. Whether a charge more negative than 0 is stable isn't known, since that turns on an energy that this method can't give.", "These numbers aren't settled, and are only for information. With the Fermi level at the valence-band top, the formation energy came out at 3.41 eV at a charge of −1. Counted from the valence-band top, the runs put the level (0/−1) at 2.31 eV.", "O₂ is taken as no richer than at 1000 K and 1 bar, and all else is at 0 K. With the Fermi level less than 0.58 eV above the valence-band top its energy is below zero, so it would form until it had pushed the Fermi level back.", "Each charge's spin was chosen at a k-point that splits degenerate levels, and in PBEsol unless another came close there or a triplet was run as above, so a higher one may be the true one. Only the nearest neighbours are listed, so longer bonds may be left out. In such a compound of V, HSE06's gap may be too wide as well as too narrow, and the levels' depths err with it. The edges' error also passes into the formation energies of charged states, and of those with a shallow or localised carrier."]}, "run_times": {"this_property": ["Our DFT code, r²SCAN single point (14 atoms, 60 k-points): 9 s on 4 vCPUs (AMD EPYC).", "Our DFT code, HSE06 single point with band energies (14 atoms, 180 k-points, bands at 3 k-points): 1.7 min on 16 vCPUs (AMD EPYC).", "Our DFT code, r²SCAN single point with band energies (14 atoms, 180 k-points, bands at 4 k-points): 14 s on 4 vCPUs (AMD EPYC).", "Our DFT code, r²SCAN DFPT Γ-point phonons, permittivity and Born charges with their ground state (14 atoms, 128 k-points, further k-points of its own for the field's response): 36 s on 16 vCPUs (AMD EPYC).", "pydefect, finite-size charge corrections, 15 runs: 2 to 3 s each on 4 vCPUs (AMD EPYC), summing to 33 s.", "Our DFT code, r²SCAN relaxation of a supercell's atoms, to compare its spins, 2 runs (84 atoms, 1 k-point): 64 s (2 steps) and 5.8 min (spin-polarised, 5 steps) on 4 vCPUs (Intel Xeon).", "Our DFT code, r²SCAN single point, 4 runs (84 atoms, 1 k-point): from 25 s to 7.0 min (spin-polarised, charged cell) on 4 vCPUs (Intel Xeon), summing to 9.4 min.", "Its runs, timed or not, include those on the perfect crystal, and any on an element, but not those behind its hull of competing phases."]}}